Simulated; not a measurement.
{"formula": "SnSe", "space_group": "P2_1/m", "property": "spin–orbit splittings at the band edges", "method": {"name": "r²SCAN with spin–orbit coupling", "program": "dft", "known_error": "In our tests on 11 semiconductors with no atom heavier than tellurium, r²SCAN's split-off energies were typically 5% under the measured ones (in Carrier and Wei, arXiv:cond-mat/0403409), while its gaps are usually too narrow, and its spin splittings have had only one test against measurement (Sakano et al., arXiv:1205.3005)."}, "notes": ["The bands, and so the gap, were made self-consistent with spin–orbit coupling, with no atom moved.", "The crystal has an inversion, which with time reversal keeps every level twofold, so no band's spins are split.", "Coordinates of k are in the reciprocal axes of the conventional cell."], "caution": "The crystal's structure or ground state is in some doubt; see the notes after the results.", "values": {"r²SCAN_gap_without_the_coupling_eV": 0.41, "r²SCAN_gap_with_the_coupling_eV": 0.38, "valence_top_at": "near k = (0.41, 0, −0.66)", "conduction_bottom_at": "zone-boundary point k = (0, 0, 0.5)", "valence_spin_splitting_meV": 0, "valence_spin_splitting_coefficient_α_eV_Å": 0, "conduction_spin_splitting_meV": 0, "conduction_spin_splitting_coefficient_α_eV_Å": 0}, "measured": ["Measured on SnSe (orthorhombic GeS type, Pnma): band gap 0.9 eV.", "Measured on SnSe (orthorhombic distorted rocksalt): band gap 0.9 eV.", "Measured on SnSe (Pnma): band gap 0.9 eV (approximate)."], "structure": {"cell": {"a": 4.412, "b": 4.167, "c": 6.159, "beta": 108.83}, "sites": [["Sn", "2e", 0.208, 0.25, 0.2369], ["Se", "2e", 0.3439, 0.25, 0.7058]], "relaxed_in": "r²SCAN+rVV10", "starting_structure": "a calculated one from the Alexandria database"}, "ground_state": {"method": "r²SCAN+rVV10", "program": "dft", "energy_above_hull_meV_per_atom": 16, "magnetic_order": "none"}, "notes_on_the_results": {"notes": ["Without the coupling, neither edge is a threefold level that lies clear of the other bands, so no split-off energy is given.", "The remaining notes are on the crystal's structure and ground state.", "The crystal lies 16 meV per atom above another structure of this formula, one from the Materials Project in space group Pnma.", "In r²SCAN+rVV10, a gap as narrow as this crystal's is often half the real one, or less."]}, "run_times": {"this_property": ["r²SCAN single point, 2 runs (4 atoms): 6 s (80 k-points) and 11 s (396 k-points) on 4 vCPUs (AMD EPYC).", "r²SCAN single point with band energies, 5 runs (4 atoms, 216 k-points): from 8 s (bands at 11 k-points) to 21 s (bands at 342 k-points) on 4 vCPUs (AMD EPYC), summing to 59 s.", "r²SCAN+SOC single point with band energies (4 atoms, 160 k-points, with a search for the band edges over many further k-points): 8 s on 16 vCPUs (AMD EPYC).", "Together these used 7.2 vCPU-minutes."]}}